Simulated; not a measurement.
{"formula": "ZrCoRhZn", "space_group": "F-43m", "property": "a calculation that gave no result", "of": {"calculation": "magnetocrystalline anisotropy", "settings": {"functional": "r2SCAN", "self-consistent": false}}, "method": {"name": "magnetocrystalline anisotropy, for the crystal as relaxed in r²SCAN", "program": "dft"}, "notes": ["The remaining notes are on the crystal's structure and ground state.", "r²SCAN puts the magnetic metals Cr, Fe and Co too low in energy beside many of their compounds, so one that has been made can seem unstable, most of all where that element is among its competing phases.", "r²SCAN can give a metal moments that are too large, or that the real one lacks, and can choose the wrong order."], "caution": "The crystal's structure or ground state is in some doubt; see the notes after the results.", "structure": {"cell": {"a": 6.17}, "sites": [["Zr", "4a", 0, 0, 0], ["Co", "4c", 0.25, 0.25, 0.25], ["Rh", "4d", 0.75, 0.75, 0.75], ["Zn", "4b", 0.5, 0.5, 0.5]], "relaxed_in": "r²SCAN", "starting_structure": "a calculated one from the Open Quantum Materials Database"}, "ground_state": {"method": "r²SCAN", "program": "dft", "energy_above_hull_meV_per_atom": 60, "magnetic_order": "antiferromagnetic"}, "notes_on_the_results": {"notes": ["The anisotropy is not settled, since the spins' response to spin–orbit coupling comes out unstable. An unstable response may be the method's fault, or the calculated collinear order may be no minimum.", "The remaining notes are on the crystal's structure and ground state.", "In its magnetic order, a distortion strains the crystal by up to 1.1%, which is averaged out in the structure that is given."]}, "run_times": {"this_calculation": ["r²SCAN single point with force-theorem magnetic anisotropy, stopped by an error, 3 runs (16 atoms, 6×6×6 k-mesh, spin-polarised): 1.9 to 3.2 min each on 16 vCPUs (Intel Xeon), summing to 7.5 min."]}}